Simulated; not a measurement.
{"formula": "Cd(H2PO2)2", "space_group": "C2/c", "property": "spin–orbit splittings at the band edges", "method": {"name": "r²SCAN with spin–orbit coupling", "program": "dft", "known_error": "In our tests on 11 semiconductors with no atom heavier than tellurium, r²SCAN's split-off energies were typically 5% under the measured ones (in Carrier and Wei, arXiv:cond-mat/0403409), while its gaps are usually too narrow, and its spin splittings have had only one test against measurement (Sakano et al., arXiv:1205.3005)."}, "notes": ["The bands, and so the gap, were made self-consistent with spin–orbit coupling, with no atom moved.", "The crystal has an inversion, which with time reversal keeps every level twofold, so no band's spins are split.", "Coordinates of k are in the reciprocal axes of the conventional cell.", "The remaining notes are on the crystal's structure and ground state.", "The gap in r²SCAN+rVV10 is typically 20 to 30% too narrow, by our tests."], "structure": {"cell": {"a": 15.118, "b": 5.468, "c": 6.397, "beta": 103.09}, "sites": [["Cd", "4e", 0, 0.1759, 0.25], ["H", "8f", 0.1706, 0.2114, 0.9423], ["H", "8f", 0.2215, 0.3005, 0.6512], ["P", "8f", 0.1427, 0.3095, 0.734], ["O", "8f", 0.0727, 0.1322, 0.6077], ["O", "8f", 0.1153, 0.4272, 0.246]], "relaxed_in": "r²SCAN+rVV10", "starting_structure": "a measured one from the Crystallography Open Database"}, "values": {"r²SCAN_gap_without_the_coupling_eV": 5.26, "r²SCAN_gap_with_the_coupling_eV": 5.25, "valence_top_at": "near k = (0.99, 0.43, −0.36)", "conduction_bottom_at": "near k = (0.61, 0, −0.11)", "valence_spin_splitting_meV": 0, "valence_spin_splitting_coefficient_α_eV_Å": 0, "conduction_spin_splitting_meV": 0, "conduction_spin_splitting_coefficient_α_eV_Å": 0}, "ground_state": {"method": "r²SCAN+rVV10", "program": "dft", "energy_above_hull_meV_per_atom": 50, "magnetic_order": "none"}, "notes_on_the_results": {"notes": ["Without the coupling, neither edge is a threefold level that lies clear of the other bands, so no split-off energy is given."]}, "run_times": {"this_property": ["r²SCAN single point (22 atoms, 48 k-points): 9 s on 4 vCPUs (AMD EPYC).", "r²SCAN single point (22 atoms, 200 k-points): 11 s on 16 vCPUs (AMD EPYC).", "r²SCAN single point with band energies, 3 runs (22 atoms, 48 k-points): from 7 s (bands at 45 k-points) to 12 s (bands at 106 k-points) on 16 vCPUs (AMD EPYC), summing to 28 s.", "r²SCAN+SOC single point with band energies (22 atoms, 48 k-points, with a search for the band edges over many further k-points): 14 s on 16 vCPUs (AMD EPYC).", "Together these used 15 vCPU-minutes."]}}